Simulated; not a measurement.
{"formula": "Mg2B2O5", "space_group": "P1", "property": "Bader charges", "method": {"name": "r²SCAN, with Bader's analysis of the density", "program": "our DFT code", "known_error": "In our tests on over 100 crystals, our DFT code's and VASP's mean charges of an element differed by 0.01 e in the median, and by about 0.3 e at most, in perchlorates, where our DFT code's match a calculation with all the electrons."}, "notes": ["A Bader charge is not an oxidation state: in a salt it's usually smaller, and in an alloy it also counts how the atoms share the space.", "Our own script averages the atoms' charges, and gives any maximum of the density on a bond between two like atoms of a non-metal or metalloid to those atoms.", "The remaining notes are on the crystal's structure and ground state.", "The gap in r²SCAN is typically 20 to 30% too narrow, by our tests."], "structure": {"cell": {"a": 3.074, "b": 4.927, "c": 6.359, "alpha": 67.92, "beta": 86.48, "gamma": 87.74}, "sites": [["Mg", "1a", 0, 0, 0], ["Mg", "1a", 0.5034, 0.4881, 0.6033], ["B", "1a", 0.5772, 0.4275, 0.0997], ["B", "1a", 0.9459, 0.0459, 0.4913], ["O", "1a", 0.0179, 0.1818, 0.6368], ["O", "1a", 0.4704, 0.3196, 0.9408], ["O", "1a", 0.512, 0.7033, 0.093], ["O", "1a", 0.7994, 0.2089, 0.2742], ["O", "1a", 1.0007, 0.7581, 0.539]], "relaxed_in": "r²SCAN", "starting_structure": "a calculated one from the Alexandria database"}, "values": {"mean_charges_e": {"Mg": 1.77, "B": 2.43, "O": -1.68}, "mean_basin_volumes_Å3": {"Mg": 5.0, "B": 1.4, "O": 15.3}}, "ground_state": {"method": "r²SCAN", "program": "our DFT code", "energy_above_hull_meV_per_atom": 74, "magnetic_order": "none"}, "repeats": [{"of": "Bader's analysis", "report": ["The program critic2 divided VASP's r²SCAN density of our DFT code's structure among the atoms by Bader's method.", "Bader charges, in e, as each element's mean: Mg +1.71, B +2.42 and O −1.65."]}], "notes_on_the_results": {"notes": ["The remaining notes are on the crystal's structure and ground state.", "The crystal lies 74 meV per atom above another structure of this formula, a measured one (COD 2004240) in space group P2_1/c."]}, "run_times": {"this_property": ["Our DFT code, r²SCAN single point with Bader charges (9 atoms, 420 k-points): 12 s on 16 vCPUs (Intel Xeon)."]}}